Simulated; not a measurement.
{"series": "Ions by the loss of H from RhH₃₋ₙClₙ, in the gas", "what_changes": "the number of H ligands that Cl replaces, n", "about": "These values are gathered from the members' own records, and the series may have further members that aren't given here. A pair of members is compared in the methods that have both. The methods disagree on it if two put it in opposite orders, each by more than any stated margin, and it's otherwise too close to tell if one is within that margin. Signs are counted likewise. A percentage is null where the mean size is within the margin. Agreement between methods doesn't show that they're right.", "quantities": [{"quantity": "the threshold at 0 K of dissociative attachment, with the electron on what is lost, in eV", "methods_and_checks": ["A threshold is the least energy that an electron has to bring for the parts at rest, with no barrier or resonance calculated, and a negative one means that the step gives out energy. Single points in PySCF, in a triple-zeta basis with diffuse functions (quadruple zeta for CCSD(T)), on ωB97X-D3(BJ) structures, with a shared spin–orbit shift and, unless the value is vertical, zero-point energy. A member may never have been made. Each ion has the lowest form that any start reached. Other isomers weren't searched for, and may lie lower. Thresholds of attachment aren't checked against measurements."], "members": [{"member": "e⁻ + RhH3 → RhH2 + H⁻", "ωB97M-V": 2.04, "PBE0-D3(BJ)": 2.15, "r²SCAN-D4": 2.25, "B2GP-PLYP-D3(BJ)": 2.36, "CCSD(T)": 2.22}, {"member": "e⁻ + RhH2Cl → RhHCl + H⁻", "note": "One start of RhH2Cl rearranged or fell apart, and ended 0.2 eV lower in the search's def2-SVP. The values are for the intact form.", "ωB97M-V": 1.88, "PBE0-D3(BJ)": 2.02, "r²SCAN-D4": 2.15, "B2GP-PLYP-D3(BJ)": 2.21, "CCSD(T)": 2.09}, {"member": "e⁻ + RhHCl2 → RhCl2 + H⁻", "note": "The methods disagree on the spin of RhHCl2: the singlet is lower in B2GP-PLYP-D3(BJ), by up to 0.03 eV. The relaxed RhHCl2 is taken as the triplet in every method.", "ωB97M-V": 1.48, "PBE0-D3(BJ)": 1.68, "r²SCAN-D4": 1.89, "B2GP-PLYP-D3(BJ)": 1.81, "CCSD(T)": 1.66}], "agreement": {"margin": 0.05, "all methods": {"on_each_member's_sign": {"agree": 3, "disagree": 0}, "on_each_pair's_order": {"agree": 3, "disagree": 0}}, "PBE0-D3(BJ) against ωB97M-V": {"on_each_member's_sign": {"agree": 3, "disagree": 0}, "on_each_pair's_order": {"agree": 3, "disagree": 0}, "mean_difference": 0.15, "mean_absolute_difference_as_percent_of_the_mean_size": 8.3, "mean_absolute_difference_in_changes_between_members_as_percent_of_their_mean_size": 16.1}, "r²SCAN-D4 against ωB97M-V": {"on_each_member's_sign": {"agree": 3, "disagree": 0}, "on_each_pair's_order": {"agree": 3, "disagree": 0}, "mean_difference": 0.297, "mean_absolute_difference_as_percent_of_the_mean_size": 16.5, "mean_absolute_difference_in_changes_between_members_as_percent_of_their_mean_size": 35.7}, "B2GP-PLYP-D3(BJ) against ωB97M-V": {"on_each_member's_sign": {"agree": 3, "disagree": 0}, "on_each_pair's_order": {"agree": 3, "disagree": 0}, "mean_difference": 0.327, "mean_absolute_difference_as_percent_of_the_mean_size": 18.1, "mean_absolute_difference_in_changes_between_members_as_percent_of_their_mean_size": 1.8}, "CCSD(T) against ωB97M-V": {"on_each_member's_sign": {"agree": 3, "disagree": 0}, "on_each_pair's_order": {"agree": 3, "disagree": 0}, "mean_difference": 0.19, "mean_absolute_difference_as_percent_of_the_mean_size": 10.6, "mean_absolute_difference_in_changes_between_members_as_percent_of_their_mean_size": 5.4}}}, {"quantity": "the threshold at 0 K of dissociative ionisation, in eV", "methods_and_checks": ["A threshold is the least energy that an electron has to bring for the parts at rest, with no barrier or resonance calculated, and a negative one means that the step gives out energy. Single points in PySCF, in a triple-zeta basis with diffuse functions (quadruple zeta for CCSD(T)), on ωB97X-D3(BJ) structures, with a shared spin–orbit shift and, unless the value is vertical, zero-point energy. A member may never have been made. Each ion has the lowest form that any start reached. Other isomers weren't searched for, and may lie lower. The check that follows covers only the members that are marked as within it. On 16 measured thresholds of dissociative ionisation (of halomethanes, three hydrides and three carbonyls), ωB97M-V is off by a mean of 0.25 eV (2.1%), which passes the limit of 3% that was set beforehand, as do its trends."], "members": [{"member": "e⁻ + RhH2Cl → RhHCl⁺ (rearranged) + H + 2 e⁻", "note": "RhHCl⁺ has 1 stretched or broken Rh–H bond (3.03 Å) and 1 new Cl–H contact at a bonding distance (1.29 Å). So this value isn't comparable with an intact ion's. ωB97M-V is 0.38 eV from CCSD(T) for this value, so the main value is unsure. One start of RhH2Cl rearranged or fell apart, and ended 0.2 eV lower in the search's def2-SVP. The values are for the intact form.", "ωB97M-V": 10.51, "PBE0-D3(BJ)": 10.62, "r²SCAN-D4": 11.16, "B2GP-PLYP-D3(BJ)": 10.68, "CCSD(T)": 10.89}, {"member": "e⁻ + RhHCl2 → RhCl2⁺ + H + 2 e⁻", "note": "The methods disagree on the spin of RhHCl2: the singlet is lower in B2GP-PLYP-D3(BJ), by up to 0.03 eV. The relaxed RhHCl2 is taken as the triplet in every method. The methods disagree on the spin of RhCl2⁺: the triplet is lower in ωB97M-V, by up to 0.05 eV. The relaxed RhCl2⁺ is taken as the quintet in every method.", "ωB97M-V": 12.58, "PBE0-D3(BJ)": 12.26, "r²SCAN-D4": 12.24, "B2GP-PLYP-D3(BJ)": 12.23, "CCSD(T)": 12.51}], "agreement": {"margin": 0.05, "all methods": {"on_each_member's_sign": {"agree": 2, "disagree": 0}, "on_each_pair's_order": {"agree": 1, "disagree": 0}}, "PBE0-D3(BJ) against ωB97M-V": {"on_each_member's_sign": {"agree": 2, "disagree": 0}, "on_each_pair's_order": {"agree": 1, "disagree": 0}, "mean_difference": -0.105, "mean_absolute_difference_as_percent_of_the_mean_size": 1.9, "mean_absolute_difference_in_changes_between_members_as_percent_of_their_mean_size": 20.8}, "r²SCAN-D4 against ωB97M-V": {"on_each_member's_sign": {"agree": 2, "disagree": 0}, "on_each_pair's_order": {"agree": 1, "disagree": 0}, "mean_difference": 0.155, "mean_absolute_difference_as_percent_of_the_mean_size": 4.3, "mean_absolute_difference_in_changes_between_members_as_percent_of_their_mean_size": 47.8}, "B2GP-PLYP-D3(BJ) against ωB97M-V": {"on_each_member's_sign": {"agree": 2, "disagree": 0}, "on_each_pair's_order": {"agree": 1, "disagree": 0}, "mean_difference": -0.09, "mean_absolute_difference_as_percent_of_the_mean_size": 2.3, "mean_absolute_difference_in_changes_between_members_as_percent_of_their_mean_size": 25.1}, "CCSD(T) against ωB97M-V": {"on_each_member's_sign": {"agree": 2, "disagree": 0}, "on_each_pair's_order": {"agree": 1, "disagree": 0}, "mean_difference": 0.155, "mean_absolute_difference_as_percent_of_the_mean_size": 1.9, "mean_absolute_difference_in_changes_between_members_as_percent_of_their_mean_size": 21.7}}}, {"quantity": "the threshold at 0 K of dissociative attachment, with the electron on what remains, in eV", "methods_and_checks": ["A threshold is the least energy that an electron has to bring for the parts at rest, with no barrier or resonance calculated, and a negative one means that the step gives out energy. Single points in PySCF, in a triple-zeta basis with diffuse functions (quadruple zeta for CCSD(T)), on ωB97X-D3(BJ) structures, with a shared spin–orbit shift and, unless the value is vertical, zero-point energy. A member may never have been made. Each ion has the lowest form that any start reached. Other isomers weren't searched for, and may lie lower. Thresholds of attachment aren't checked against measurements."], "members": [{"member": "e⁻ + RhH2Cl → RhHCl⁻ + H", "note": "One start of RhH2Cl rearranged or fell apart, and ended 0.2 eV lower in the search's def2-SVP. The values are for the intact form.", "ωB97M-V": 0.43, "PBE0-D3(BJ)": 0.43, "r²SCAN-D4": 0.68, "B2GP-PLYP-D3(BJ)": 0.53, "CCSD(T)": 0.61}, {"member": "e⁻ + RhHCl2 → RhCl2⁻ + H", "note": "The methods disagree on the spin of RhHCl2: the singlet is lower in B2GP-PLYP-D3(BJ), by up to 0.03 eV. The relaxed RhHCl2 is taken as the triplet in every method.", "ωB97M-V": -1.14, "PBE0-D3(BJ)": -0.91, "r²SCAN-D4": -0.62, "B2GP-PLYP-D3(BJ)": -1.14, "CCSD(T)": -1.0}], "agreement": {"margin": 0.05, "all methods": {"on_each_member's_sign": {"agree": 2, "disagree": 0}, "on_each_pair's_order": {"agree": 1, "disagree": 0}}, "PBE0-D3(BJ) against ωB97M-V": {"on_each_member's_sign": {"agree": 2, "disagree": 0}, "on_each_pair's_order": {"agree": 1, "disagree": 0}, "mean_difference": 0.115, "mean_absolute_difference_as_percent_of_the_mean_size": 14.6, "mean_absolute_difference_in_changes_between_members_as_percent_of_their_mean_size": 14.6}, "r²SCAN-D4 against ωB97M-V": {"on_each_member's_sign": {"agree": 2, "disagree": 0}, "on_each_pair's_order": {"agree": 1, "disagree": 0}, "mean_difference": 0.385, "mean_absolute_difference_as_percent_of_the_mean_size": 49.0, "mean_absolute_difference_in_changes_between_members_as_percent_of_their_mean_size": 17.2}, "B2GP-PLYP-D3(BJ) against ωB97M-V": {"on_each_member's_sign": {"agree": 2, "disagree": 0}, "on_each_pair's_order": {"agree": 1, "disagree": 0}, "mean_difference": 0.05, "mean_absolute_difference_as_percent_of_the_mean_size": 6.4, "mean_absolute_difference_in_changes_between_members_as_percent_of_their_mean_size": 6.4}, "CCSD(T) against ωB97M-V": {"on_each_member's_sign": {"agree": 2, "disagree": 0}, "on_each_pair's_order": {"agree": 1, "disagree": 0}, "mean_difference": 0.16, "mean_absolute_difference_as_percent_of_the_mean_size": 20.4, "mean_absolute_difference_in_changes_between_members_as_percent_of_their_mean_size": 2.5}}}]}